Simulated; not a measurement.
{"formula": "NiAu3", "space_group": "P4/mmm", "property": "optical response and colour of a metal", "method": {"name": "r²SCAN", "program": "dft", "known_error": "In our tests on 21 metals, its reflectance near 633 nm missed the measured one by 4 percentage points in the median, but by 19 to 28 in copper, TiN and AuAl₂, and in an earlier test by 38 in VN."}, "notes": ["The spectrum is that of independent particles, without local fields or spin–orbit coupling. The free electrons' damping isn't calculated, but taken as 0.1 eV. The transitions between bands are smeared by 0.1 eV, and their lifetimes, which would smooth peaks and dips, are left out.", "A reflectance is a flat surface's at normal incidence, and the colour is that of its mirror reflection in daylight. They and ε are means over polarisations. The film is free-standing and has that mean ε, and the sunlight is AM1.5G. The sphere is far smaller than the wavelength, and a value for a range is a mean over photon energy.", "r²SCAN puts the filled d bands of Au too high, so any transitions from them begin too low, in a true metal by some tenths of an eV. These are the figures of the magnetic order that is given, and can change much with that order. The plasma energy and colour can be far off if the moments are false.", "The lowest plasmon is taken as the first energy at which ε₁ rises through zero with an ε₂ under 2, or under 5 if that zero is sharp."], "caution": "The crystal's structure or ground state is in some doubt; see the notes after the results.", "values": {"unscreened_plasma_energy_of_free_electrons_eV": 3.52, "least_unscreened_plasma_energy_over_polarisations_eV": 3.1, "polarisation_of_plasmon_and_onset": "across c", "lowest_plasmon_eV": null, "interband_onset_eV": null, "reflectance_percent": {"450 nm": 57, "550 nm": 63, "633 nm": 67, "650 nm": 68}, "permittivity_at_633_nm": {"ε1": -11, "ε2": 16}, "interband_ε2": {"0.5 eV": 165, "0.75 eV": 113, "1 eV": 62, "1.25 eV": 34, "1.5 eV": 23, "2 eV": 16, "3 eV": 9.1, "5 eV": 5.6}, "plasmonic_quality_−ε1/ε2_at_633_nm": 0.7, "colour_CIELAB": {"L*": 84, "a*": 1, "b*": 5, "C*": 6}, "sunlight_absorbed_by_an_opaque_piece_percent": 29, "daylight_through_a_10_nm_film_percent": 28, "width_of_hyperbolic_range_eV": 0.0, "absorption_of_a_small_sphere_in_water_um2_per_um3": {"400 to 700 nm": 20, "700 to 1350 nm": 3.3}, "mean_interband_ε2_from_800_to_2500_nm": 73}, "structure": {"cell": {"a": 2.933, "c": 7.307}, "sites": [["Ni", "1a", 0, 0, 0], ["Au", "1b", 0, 0, 0.5], ["Au", "2h", 0.5, 0.5, 0.2206]], "relaxed_in": "r²SCAN", "starting_structure": "a calculated one from the Alexandria database"}, "ground_state": {"method": "r²SCAN", "program": "dft", "energy_above_hull_meV_per_atom": 54, "magnetic_order": "antiferromagnetic"}, "notes_on_the_results": {"notes": ["The free electrons' plasma energy is 3.52 eV (3.7 across c and 3.1 along c). The plasmon is given for light polarised across c, where the crystal conducts best. That polarisation's ε₁ first rises through zero at 0.38 eV, but with an ε₂ of 175 that is too damped to count as a plasmon. That polarisation has no plasmon up to 24 eV.", "For light polarised across c, the ε₂ of the transitions between bands is already over 1 at 0.3 eV, the lowest energy that is looked at, so no onset is given.", "The absorption of a small sphere of it in water has no strong, clear peak between 0.5 and 5 eV, but rises to 77 μm² per μm³ by 5 eV. The sphere's plasmon needs ε₁ near −3.5 and a small ε₂.", "From 5.58 eV to 6.15 eV, ε₁ is negative for one polarisation and positive for another, and that is the widest of several such stretches. But to count as hyperbolic it has to be larger in size than ε₂ in both, and no such range is 0.05 eV wide. Within that stretch it comes nearest at 5.82 eV, where ε is 0.21 + 4.9i across c and −0.20 + 4.6i along c.", "The remaining notes are on the crystal's structure and ground state.", "Learned potentials relaxed some other structures of this formula and put them higher, and DFT didn't calculate them, so one may still be lower.", "Only some starts reach its moments, and DFT often gives such a metal moments that the real one lacks, so this one's may not be real."]}, "run_times": {"this_property": ["r²SCAN single point with independent-particle optics (8 atoms, 1,728 k-points, 127 bands, k·p interpolation between the k-points, spin-polarised): 1.8 min on 16 vCPUs (AMD EPYC)."]}}